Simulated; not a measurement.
{"formula": "FeNi6Pd", "space_group": "P-6m2", "property": "orbital make-up of the electronic states", "method": {"name": "r²SCAN, with Löwdin's projections of the states", "program": "our DFT code", "known_error": "In our tests on 61 crystals, our DFT code and VASP agreed within 0.05 eV on a centre and 1 point on a share nine times in ten, but another choice of orbitals often changes a share by 10 to 60% of itself, and typically moves a centre by 0.1 eV, or by 0.3 for an early metal's d and 0.7 for a metal's p."}, "notes": ["Our DFT code projects the states on free atoms' orbitals, made orthogonal by Löwdin's method, and our own script averages over energy, so counts and shares are approximate.", "A shell's centre is the mean energy of the middle 80% of its filled states, over all its element's atoms, and its marks are the means around their 10% and 90% points. Its count includes its share of the bonds, so a formally empty shell has one too.", "Energies are from the Fermi level, and states are counted down to −12 eV. A shell may have gaps between its marks, so its centre is a mean and needn't be a level. Weight in a distant band can pull a mark far out, and the centre too.", "Densities of states are of both spins, and are converged to about 5%, except beside narrow peaks and in dips. Those at the Fermi level are averaged over about 0.1 eV, so beside a steep edge they take in its tail.", "The rest of the states lies in shells that aren't named, such as most elements' outer s, or in no orbital, as between the atoms. Most metals' empty p shells aren't projected on, so their neighbours' counts and shares take in part of that weight.", "The remaining notes are on the crystal's structure and ground state.", "r²SCAN puts the magnetic metals Cr, Fe and Co too low in energy beside many of their compounds, so one that has been made can seem unstable, most of all where that element is among its competing phases.", "r²SCAN can give a metal moments that are too large, or that the real one lacks, and can choose the wrong order."], "values": {"filled_shells": {"Fe 3d": {"electrons_per_atom": 6.6, "centre_eV": -3.67, "lower_mark_eV": -5.4, "upper_mark_eV": -1.3}, "Ni 3d": {"electrons_per_atom": 8.8, "centre_eV": -2.3, "lower_mark_eV": -4.3, "upper_mark_eV": -0.8}, "Pd 4d": {"electrons_per_atom": 9.3, "centre_eV": -3.9, "lower_mark_eV": -5.6, "upper_mark_eV": -1.2}}, "states_at_the_fermi_level_per_eV_per_atom": 1.26, "mean_states_per_eV_per_atom_in_ranges_from_the_fermi_level": {"−1.5 to 0 eV": 1.55, "−0.3 to 0 eV": 1.03, "0 to 0.3 eV": 1.16, "0 to 1.5 eV": 0.82}, "shares_at_the_fermi_level_percent": {"Ni 3d": 78, "Pd 4d": 10, "Fe 3d": 4, "the rest": 8}, "states_at_the_fermi_level_per_eV_per_atom_of_its_element": {"Fe 3d": 0.37, "Ni 3d": 1.32, "Pd 4d": 0.97}}, "structure": {"cell": {"a": 5.052, "c": 4.098}, "sites": [["Fe", "1a", 0, 0, 0], ["Ni", "3j", 0.5038, 0.4962, 0], ["Ni", "3k", 0.8304, 0.1696, 0.5], ["Pd", "1d", "1/3", "2/3", 0.5]], "relaxed_in": "r²SCAN", "starting_structure": "a calculated one from the Alexandria database"}, "ground_state": {"method": "r²SCAN", "program": "our DFT code", "energy_above_hull_meV_per_atom": 81, "magnetic_order": "ferromagnetic"}, "notes_on_the_results": {"notes": ["Within 1.5 eV of the Fermi level the density of states, per eV and atom and averaged over about 0.1 eV, is highest (2.92) at −1.45 eV. Within 1.5 eV of the Fermi level it is lowest (0.39) at the upper end of that range."]}, "run_times": {"this_property": ["Our DFT code, r²SCAN single point with density of states (8 atoms, 576 k-points, 3,600-point k-mesh for the density of states, spin-polarised): 83 s on 16 vCPUs (Intel Xeon)."]}}